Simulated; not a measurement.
{"formula": "InBr3", "space_group": "C2/m", "property": "spin–orbit splittings at the band edges", "method": {"name": "r²SCAN with spin–orbit coupling", "program": "dft", "known_error": "In our tests on 11 semiconductors with no atom heavier than tellurium, r²SCAN's split-off energies were typically 5% under the measured ones (in Carrier and Wei, arXiv:cond-mat/0403409), while its gaps are usually too narrow, and its spin splittings have had only one test against measurement (Sakano et al., arXiv:1205.3005)."}, "notes": ["The bands, and so the gap, were made self-consistent with spin–orbit coupling, with no atom moved.", "The crystal has an inversion, which with time reversal keeps every level twofold, so no band's spins are split.", "Coordinates of k are in the reciprocal axes of the conventional cell.", "The remaining notes are on the crystal's structure and ground state.", "The gap of a halide in r²SCAN+rVV10 is typically 25 to 35% too narrow, by our tests."], "values": {"r²SCAN_gap_without_the_coupling_eV": 3.05, "r²SCAN_gap_with_the_coupling_eV": 3.01, "valence_top_at": "zone-boundary point k = (0, 1, 0)", "conduction_bottom_at": "Γ", "valence_spin_splitting_meV": 0, "valence_spin_splitting_coefficient_α_eV_Å": 0, "conduction_spin_splitting_meV": 0, "conduction_spin_splitting_coefficient_α_eV_Å": 0}, "structure": {"cell": {"a": 6.729, "b": 11.648, "c": 6.683, "beta": 109.16}, "sites": [["In", "4g", 0, 0.1665, 0], ["Br", "4i", 0.2321, 0, 0.2477], ["Br", "8j", 0.2474, 0.173, 0.7556]], "relaxed_in": "r²SCAN+rVV10", "starting_structure": "a measured one from the Crystallography Open Database"}, "ground_state": {"method": "r²SCAN+rVV10", "program": "dft", "energy_above_hull_meV_per_atom": 0, "magnetic_order": "none"}, "notes_on_the_results": {"notes": ["Without the coupling, neither edge is a threefold level that lies clear of the other bands, so no split-off energy is given."]}, "run_times": {"this_property": ["r²SCAN single point, 2 runs (8 atoms): 8 s (36 k-points) and 14 s (180 k-points) on 4 vCPUs (AMD EPYC).", "r²SCAN single point with band energies, 2 runs (8 atoms, 36 k-points): 8 s (bands at 10 k-points) and 13 s (bands at 68 k-points) on 4 vCPUs (AMD EPYC).", "r²SCAN+SOC single point with band energies (8 atoms, 36 k-points, with a search for the band edges over many further k-points): 11 s on 16 vCPUs (AMD EPYC).", "Together these used 5.8 vCPU-minutes."]}}